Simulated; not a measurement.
{"formula": "La2Ni3Ga", "space_group": "Fmmm", "property": "optical response and colour of a metal", "method": {"name": "r²SCAN", "program": "dft", "known_error": "In our tests on 21 metals, its reflectance near 633 nm missed the measured one by 4 percentage points in the median, but by 19 to 28 in copper, TiN and AuAl₂, and in an earlier test by 38 in VN."}, "notes": ["The spectrum is that of independent particles, without local fields or spin–orbit coupling. The free electrons' damping isn't calculated, but taken as 0.1 eV. The transitions between bands are smeared by 0.1 eV, and their lifetimes, which would smooth peaks and dips, are left out.", "A reflectance is a flat surface's at normal incidence, and the colour is that of its mirror reflection in daylight. They and ε are means over polarisations. The film is free-standing and has that mean ε, and the sunlight is AM1.5G. The sphere is far smaller than the wavelength, and a value for a range is a mean over photon energy.", "r²SCAN misplaces the f levels of La, so the transitions from or to them are unreliable.", "The lowest plasmon is taken as the first energy at which ε₁ rises through zero with an ε₂ under 2, or under 5 if that zero is sharp. The strongest peak of energy loss can lie far higher. Over 8 eV ε₁ often grazes zero, so the plasmon can be many eV wide, and another zero could have counted. Its energy hasn't been tested against measurement."], "structure": {"cell": {"a": 8.144, "b": 8.36, "c": 14.224}, "sites": [["La", "8f", 0.25, 0.25, 0.25], ["La", "8g", 0.2418, 0, 0], ["Ni", "8i", 0, 0, 0.1647], ["Ni", "16m", 0, 0.2508, 0.4168], ["Ga", "8i", 0, 0, 0.334]], "relaxed_in": "r²SCAN", "starting_structure": "a calculated one from the Alexandria database"}, "values": {"unscreened_plasma_energy_of_free_electrons_eV": 3.07, "polarisation_of_plasmon_and_onset": "none, as they are those of the mean ε", "lowest_plasmon_eV": 12.61, "interband_onset_eV": null, "reflectance_percent": {"450 nm": 56, "550 nm": 60, "633 nm": 62, "650 nm": 62}, "permittivity_at_633_nm": {"ε1": -6.9, "ε2": 22}, "interband_ε2": {"0.5 eV": 87, "0.75 eV": 50, "1 eV": 34, "1.25 eV": 34, "1.5 eV": 32, "2 eV": 21, "3 eV": 13, "5 eV": 4.6}, "plasmonic_quality_−ε1/ε2_at_633_nm": 0.32, "colour_CIELAB": {"L*": 82, "a*": 1, "b*": 4, "C*": 4}, "sunlight_absorbed_by_an_opaque_piece_percent": 37, "daylight_through_a_10_nm_film_percent": 23, "width_of_hyperbolic_range_eV": 0.0, "absorption_of_a_small_sphere_in_water_um2_per_um3": {"400 to 700 nm": 16, "700 to 1350 nm": 4.6}, "mean_interband_ε2_from_800_to_2500_nm": 43}, "ground_state": {"method": "r²SCAN", "program": "dft", "energy_above_hull_meV_per_atom": 76, "magnetic_order": "none"}, "notes_on_the_results": {"notes": ["The free electrons' plasma energy is 3.07 eV (3.1 along a, 3.1 along b and 3.0 along c). With the transitions between bands, the lowest plasmon lies at 12.61 eV, where the mean ε₁ rises through zero and ε₂, with the free electrons' part, is 0.74.", "Up to 8 eV, the mean ε₂ of the transitions between bands has a local peak of 4.1 at 7.2 eV. It is already over 1 at 0.3 eV, the lowest energy that is looked at, so no onset is given. A clear window, in which it stays under 1 just above the plasmon, is looked for only where the plasmon lies under 5 eV.", "At 633 nm, depending on the polarisation, it reflects 56% along a, 65% along b and 64% along c, a contrast of 9 points.", "The absorption of a small sphere of it in water has no strong, clear peak between 0.5 and 5 eV, but rises to 112 μm² per μm³ by 5 eV. The sphere's plasmon needs ε₁ near −3.5 and a small ε₂.", "From 1.21 eV to 1.44 eV, ε₁ is negative for one polarisation and positive for another, and that is the widest of several such stretches. But to count as hyperbolic it has to be larger in size than ε₂ in both, and no such range is 0.05 eV wide. Within that stretch it comes nearest at 1.30 eV, where ε is 1.6 + 25i along a, −0.41 + 36i along b and −6.7 + 44i along c.", "The remaining notes are on the crystal's structure and ground state.", "Another structure of this formula, one from Alexandria in space group P6_3/mmc, lies 19 meV per atom below the crystal."]}, "run_times": {"this_property": ["r²SCAN single point with independent-particle optics (12 atoms, 243 k-points, 239 bands, k·p interpolation between the k-points): 7.5 min on 4 vCPUs (Intel Xeon)."]}}